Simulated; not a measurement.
{"guest": "W", "face": "θ-CuAl₂(001)", "about": "W in place of Cu, from the face inwards. That bears on whether it gathers at the face of a growing film of CuAl2, or is buried in it. The face was cut from the crystal with a = 6.04, c = 4.87 Å, with Al outermost.", "method": "Plane-wave PAW DFT in VASP 6.6.1, with its usual datasets at 450 eV. rev-vdW-DF2 made the structures, from the proposals of the learned potential PET-MAD. RPBE, BEEF-vdW and r²SCAN+rVV10 are single points on those, with all lengths scaled to each one's own lattice. The face is an ideal one, in a small cell with no other defect, and energies are electronic unless they say otherwise. The slab is Al48Cu20, 11.9 Å thick with its lowest 24 atoms held, in a cell of 0.73 nm² by 25.7 Å. Its k-mesh is 3×3 for structures and 4×4 shifted for energies, which are extrapolated from a Gaussian smearing of 0.2 eV, and have a dipole correction. The slab's runs have no spin, and each state was tested for a magnet from one start in rev-vdW-DF2. Against rev-vdW-DF2's, lengths are +1.1% in RPBE, +0.4% in BEEF-vdW, -1.1% in r²SCAN+rVV10. The guest is counted from solid W, and the atom that it replaces from solid Cu, which needn't be in equilibrium with this compound.", "search": "One Cu atom was replaced in each of 2 of its planes. At each site, PET-MAD relaxed 32 starts up to 1.5 Å off the site, and DFT the lowest one or two that stayed within 2.4 Å of it and left the other atoms on theirs. Any structure in which whole planes of the film had slid was set aside, even if lower, since these values are for the unfaulted film. The guest may be lower between the atoms, on top of the face, or where a neighbour has filled the site, none of which is sought here, and nor is any barrier.", "known_errors": ["Our check against measurements, mostly quoted ones, had only lone atoms in pure metals, with no halogen and only two on a lattice site. It added the interstitials' zero-point energies. For the deepest H's energy against the enthalpy of solution in the bulk, in 14 cases (H), rev-vdW-DF2 was off by a mean 0.11 eV (24% of their mean size), and by 21% in the changes between them, which met our mark. The first figure is 42% in RPBE, 52% in BEEF-vdW and 23% in r²SCAN+rVV10. For the face's state against the deepest, beside the enthalpy of segregation, in 15 cases (C, S, Si and H), rev-vdW-DF2 was off by a mean 0.29 eV (23% of their mean size), and by 56% in the changes between them, which missed our mark. The first figure is 25% in RPBE, 25% in BEEF-vdW and 30% in r²SCAN+rVV10. Those on a lattice site were off by 0.70 eV (50%) and 0.75 eV (79%), against measurements that we had marked beforehand as weak.", "In random samples, the differences between a case's states and tops moved by a mean 0.01 eV (1% of their mean size) and at most 0.10 eV, in 174 cases, with two more k-points each way in rev-vdW-DF2. Lone atoms' formation energies then moved by a mean 0.01 eV (1% of their mean size) and at most 0.14 eV, in 171 cases. The Bader charges' grid wasn't tested.", "Our DFT code, a second code with its own datasets, differed on the energies between states and tops by a mean 0.02 eV (1% of their mean size) and at most 0.14 eV, in 122 cases, and in r²SCAN+rVV10 by a mean 0.02 eV (1% of their mean size) and at most 0.15 eV, in 122 cases. It didn't repeat the formation energies.", "On lattice sites, a larger slab moved those differences in rev-vdW-DF2 by a mean 0.11 eV (13% of their mean size) and at most 0.53 eV, in 18 cases, and the formation energies by a mean 0.09 eV (5% of their mean size) and at most 0.59 eV, in 20 cases.", "Between the atoms, a larger slab moved those differences in rev-vdW-DF2 by a mean 0.08 eV (4% of their mean size) and at most 0.37 eV, in 9 cases, and the formation energies by a mean 0.05 eV (4% of their mean size) and at most 0.20 eV, in 9 cases.", "With three times the starts, on the same potential, 1 of 119 states and 1 of 15 tops were new or over 0.05 eV lower."], "sites": [{"site_under_the_outermost_atoms_Å": 1.0, "the_guest_lies": "in the site", "formation_energy_eV": {"rev-vdW-DF2": 1.28, "RPBE": 1.25, "BEEF-vdW": 1.28, "r²SCAN+rVV10": 1.45, "range": "0.20 eV, 15% of their mean size", "signs": "agree"}, "energy_over_that_at_3.5_Å_eV": {"rev-vdW-DF2": -0.68, "RPBE": -0.56, "BEEF-vdW": -0.51, "r²SCAN+rVV10": -0.75, "range": "0.24 eV, 38% of their mean size", "signs": "agree"}, "in_rev-vdW-DF2": {"move_off_the_site_Å": 0.15, "height_over_the_clean_face's_outermost_atoms_Å": -0.83, "nearest_neighbours_Å": {"Al": [2.57, 2.57, 2.57, 2.57, 2.67, 2.67, 2.67, 2.67], "Cu": [2.64]}, "bader_charge_e": -2.95, "largest_move_of_a_film_atom_Å": 0.52, "it_and_its_neighbours_Å": "W 0.00 0.00 -0.83; Al -1.07 2.12 0.16; Al -2.12 -1.07 0.16; Al 1.07 -2.12 0.16; Al 2.12 1.07 0.16; Cu 0.00 0.00 -3.47; Al 2.15 -0.76 -2.22; Al 0.76 2.15 -2.22; Al -0.76 -2.15 -2.22; Al -2.15 0.76 -2.22"}}, {"site_under_the_outermost_atoms_Å": 3.5, "the_guest_lies": "in the site", "formation_energy_eV": {"rev-vdW-DF2": 1.96, "RPBE": 1.8, "BEEF-vdW": 1.79, "r²SCAN+rVV10": 2.2, "range": "0.41 eV, 21% of their mean size", "signs": "agree"}, "in_rev-vdW-DF2": {"move_off_the_site_Å": 0.3, "height_over_the_clean_face's_outermost_atoms_Å": -3.17, "nearest_neighbours_Å": {"Al": [2.54, 2.57, 2.59, 2.62, 2.68, 2.69, 2.7, 2.72], "Cu": [2.69, 2.85]}, "bader_charge_e": -2.84, "largest_move_of_a_film_atom_Å": 1.05, "it_and_its_neighbours_Å": "W 0.00 0.00 -3.17; Al -2.27 -0.89 -2.45; Al 1.17 -2.19 -2.49; Al 2.29 0.95 -2.42; Al -0.50 2.36 -2.13; Al -2.06 0.84 -4.66; Al -0.76 -2.09 -4.67; Cu 0.05 0.02 -5.86; Al 0.81 2.12 -4.63; Al 2.15 -0.74 -4.65; Cu 0.72 0.68 -0.50"}}], "run_times": ["rev-vdW-DF2 single points on a crystal at several volumes in VASP, 3 runs (1 to 6 atoms): 403 to 532 s each on 16 vCPUs (AMD EPYC).", "RPBE single points on a crystal at several volumes in VASP, 3 runs (1 to 6 atoms): 21 to 125 s each on 16 vCPUs (AMD EPYC).", "BEEF-vdW single points on a crystal at several volumes in VASP, 3 runs (1 to 6 atoms): 228 to 625 s each on 16 vCPUs (AMD EPYC, Intel Xeon).", "r²SCAN+rVV10 single points on a crystal at several volumes in VASP, 3 runs (1 to 6 atoms): 81 to 693 s each on 16 vCPUs (AMD EPYC).", "a search with the learned potential PET-MAD, 3 runs (68 atoms): 65 to 117 s each on 16 vCPUs (AMD EPYC).", "rev-vdW-DF2 relaxation of a slab in VASP, with the learned potential PET-MAD choosing the steps, 6 runs (68 atoms): 573 to 976 s each on 16 vCPUs (AMD EPYC, Intel Xeon).", "rev-vdW-DF2 single point on a slab in VASP, with Bader's charges by critic2, 4 runs (68 atoms): 421 to 649 s each on 16 vCPUs (AMD EPYC).", "RPBE, BEEF-vdW and r²SCAN+rVV10 single points on a slab in VASP, 3 runs (68 atoms): 1,525 to 2,288 s each on 16 vCPUs (AMD EPYC).", "rev-vdW-DF2 test for spin in VASP, 3 runs (68 atoms): 1,510 to 2,000 s each on 16 vCPUs (AMD EPYC)."]}